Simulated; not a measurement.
{"formula": "Sc2CuIn3", "space_group": "Pmm2", "property": "plasma frequency and Fermi velocity", "method": {"name": "r²SCAN", "program": "The DFT code and BoltzTraP2 26.3.1", "known_error": "In our tests on 28 metals, its plasma frequencies missed the measured ones by 13% in the median and were mostly too high, most of all in the magnets Fe and FeSn, at 1.7 and 2.6 times the measured."}, "notes": ["BoltzTraP2 interpolated the bands from 280 irreducible k-points. The sums over the Fermi surface are at 300 K, without spin–orbit coupling. The plasma frequency is Drude's, unscreened. All electrons are taken to have one mean free path λ, which isn't calculated. Correlations that make electrons heavier are left out.", "These are the figures of the magnetic order that is given, and can change much with that order."], "caution": "The crystal's structure or ground state is in some doubt; see the notes after the results.", "structure": {"cell": {"a": 3.314, "b": 4.658, "c": 8.126}, "sites": [["Sc", "1a", 0, 0, 0], ["Sc", "1b", 0, 0.5, 0.4825], ["Cu", "1c", 0.5, 0, 0.3114], ["In", "1c", 0.5, 0, 0.6289], ["In", "1d", 0.5, 0.5, 0.1734], ["In", "1d", 0.5, 0.5, 0.8253]], "relaxed_in": "r²SCAN", "starting_structure": "a calculated one from the Alexandria database"}, "values": {"plasma_frequency_eV": 3.97, "rms_fermi_velocity_1e5_m_per_s": 4.74, "resistivity_times_mean_free_path_1e-16_ohm_m2": 16.1, "lowest_plasma_frequency_eV": 3.5, "highest_plasma_frequency_eV": 4.75, "resistivity_times_mean_free_path_along_best_axis_1e-16_ohm_m2": 11.7, "resistivity_times_mean_free_path_along_worst_axis_1e-16_ohm_m2": 22.3, "spin_polarisation_of_current_percent": -2}, "ground_state": {"method": "r²SCAN", "program": "dft", "energy_above_hull_meV_per_atom": 68, "magnetic_order": "ferromagnetic", "kind_of_order_is_decided_in_this_method": false}, "notes_on_the_results": {"notes": ["The plasma frequency is 4.75 eV along a, 3.53 along b and 3.50 along c, with a root mean square of 3.97.", "The resistivity times λ is 11.7 × 10⁻¹⁶ Ω m² along a, 17.7 along b and 22.3 along c, with a harmonic mean of 16.1.", "The mean plasma frequency is 2.78 eV for the majority spin and 2.83 eV for the minority spin, which add in squares. In these sums the two spins have 0.25 and 0.31 states per eV and atom, with root-mean-square velocities of 5.00 and 4.52 × 10⁵ m/s. With one relaxation time, the current's spin polarisation is 2%, in favour of the minority spin.", "The remaining notes are on the crystal's structure and ground state.", "The magnetic order is undecided, since the lowest states are too close to rank with confidence. DFT often gives a metal weak moments that the real one lacks, so this one's may not be real."]}, "run_times": {"this_property": ["r²SCAN single point with band energies, 3 runs (6 atoms, 720 k-points, spin-polarised): from 28 s (bands at 112 k-points) to 33 s (bands at 320 k-points) on 16 vCPUs (AMD EPYC), summing to 94 s.", "BoltzTraP2, band interpolation and Boltzmann transport, 2 runs (6 atoms, 9 bands): 9 s (112 irreducible k-points) and 11 s (280 irreducible k-points) on 4 vCPUs (Intel Xeon).", "Together these used 26 vCPU-minutes."]}}